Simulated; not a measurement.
{"formula": "LaMn4P12", "space_group": "Im-3", "property": "band gap", "method": {"name": "HSE06, without phonons or spin–orbit coupling", "program": "dft", "known_error": "In our tests HSE06 and r²SCAN disagreed on which magnets are half-metals, as on Co₂MnSi and Co₂FeSi, and we have no test of one spin's gap against measurement."}, "notes": ["The run keeps the crystal's symmetry, so it could miss a gap that needs orbitals or charges to order.", "HSE06 exaggerates a metal's splitting of the spins, and can make a half-metal of one that really has no such gap, or no moments.", "The remaining notes are on the crystal's structure and ground state.", "r²SCAN can give a metal moments that are too large, or that the real one lacks, and can choose the wrong order."], "values": {"band_gap_eV": 0.0}, "structure": {"cell": {"a": 7.973}, "sites": [["La", "2a", 0, 0, 0], ["Mn", "8c", 0.25, 0.25, 0.25], ["P", "24g", 0, 0.146, 0.3547]], "relaxed_in": "r²SCAN", "starting_structure": "a calculated one from the Alexandria database"}, "ground_state": {"method": "r²SCAN", "program": "dft", "energy_above_hull_meV_per_atom": 63, "band_gap_eV": 0.0, "magnetic_order": "ferromagnetic"}, "notes_on_the_results": {"notes": ["It is a half-metal in HSE06: the majority spin has a gap of 0.28 eV, with the Fermi level about 0.1 eV above the gap's lower edge.", "In r²SCAN it isn't a half-metal."]}, "run_times": {"this_property": ["HSE06 single point with band energies (17 atoms, 4×4×4 k-mesh, bands at 5 k-points, spin-polarised): 55 s on 16 vCPUs (AMD EPYC).", "HSE06 single point (17 atoms, 4×4×4 k-mesh, spin-polarised): 37 s on 16 vCPUs (AMD EPYC).", "Together these used 25 vCPU-minutes."]}}